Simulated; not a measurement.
{"formula": "Ca3BiTe", "space_group": "Cmce", "property": "lattice thermal conductivity", "of": {"temperature_K": 300}, "method": {"name": "the phonons' Boltzmann equation with three-phonon, four-phonon and isotope scattering, and wave-like tunnelling between branches, on forces from r²SCAN+rVV10", "program": "The DFT code, phono3py 4.13 and FourPhonon 1.3, with our own scripts for the force constants", "known_error": "In our test of r²SCAN near 300 K on 44 crystals that are bonded in three dimensions, it lay typically 13% above single crystals' measured values and 50% above polycrystals', and one in ten was off by a factor of 2."}, "notes": ["The crystal is taken as perfectly ordered, and any mixing of its elements on one kind of site, as in a solid solution, would usually lower the conductivity, and greatly if their masses differ widely.", "The conductivity is a mean over directions, for the perfect lattice as it is at 0 K, whether or not that survives to this temperature.", "The force constants were fitted to the forces in 70 randomly displaced supercells, with Born charges found by perturbation theory with r²SCAN.", "The strongest bonds set the cubic forces' share, which says little of a loosely held atom.", "The carriers' medians are weighted by the heat that each mode carries, and that of the free path needn't be the product of the other two. These medians follow whichever modes still carry the heat, so more scattering can raise them.", "Branches are counted from the lowest at each wavevector.", "The phonons' mesh has 350 wavevectors, and a listed mode's share of the heat is that of all its equivalent wavevectors together. The modes nearest Γ also stand for the longer waves that the mesh misses, so their shares, and those of the lowest frequencies, depend on the mesh.", "Tunnelling between branches is in the conductivity, and is left out of the shares of the heat and of the medians.", "An element's sites are numbered in the order in which the structure lists them.", "Wavevectors q are in the reciprocal axes of the conventional cell.", "The vibrations are calculated without spin–orbit coupling, which can shift them with such heavy atoms.", "The remaining notes are on the crystal's structure and ground state.", "Without spin–orbit coupling, the gap in r²SCAN+rVV10 of a compound of Pb, Bi or Po can be far wider than the real one, as it is in PbTe and Bi₂Te₃."], "structure": {"cell": {"a": 13.375, "b": 11.396, "c": 8.55}, "sites": [["Ca", "8f", 0, 0.0767, 0.2186], ["Ca", "16g", 0.1506, 0.1507, 0.5862], ["Bi", "8e", 0.25, 0.0992, 0.25], ["Te", "8f", 0, 0.182, 0.883]], "relaxed_in": "r²SCAN+rVV10", "starting_structure": "a calculated one from the Alexandria database"}, "values": {"conductivity_W_per_m_K": 1.2, "conductivity_by_axis_W_per_m_K": {"a": 0.87, "b": 1.4, "c": 1.3}, "isotopically_pure_conductivity_W_per_m_K": 1.2, "conductivity_in_100_nm_grains_W_per_m_K": 0.86, "conductivity_by_axis_within_one_100_nm_grain_W_per_m_K": {"a": 0.64, "b": 1.0, "c": 0.93}, "frequency_below_which_heat_is_carried_in_100_nm_grains_cm-1": {"50%": 36, "90%": 116}, "percent_of_heat_by_the_lowest_three_branches_in_100_nm_grains": 63, "lattice_thermal_diffusivity_mm2_per_s": 0.95, "isochoric_heat_capacity_MJ_per_m3_K": 1.23, "heat_carriers": {"median_free_path_nm": 29, "median_speed_km_per_s": 2.1, "median_lifetime_ps": 13, "percent_of_heat_capacity_that_carries_half_the_heat": 0.53}, "frequency_below_which_heat_is_carried_cm-1": {"50%": 30, "90%": 96}, "percent_of_heat_by_frequency_cm-1": {"0 to 20": 25, "20 to 40": 43, "40 to 60": 15, "60 to 80": 4, "80 to 100": 5, "100 to 120": 2, "120 to 140": 2, "over 140": 4}, "percent_of_heat_by_branch": {"1": 24, "2": 23, "3": 26, "4": 3, "5": 4, "6": 1, "7 to 60": 19}, "modes_that_carry_the_most_heat": [{"branch": 3, "at": "q = (0, 0, 1/7)", "equivalent_wavevectors": 2, "frequency_cm-1": 22, "speed_km_per_s": 3.8, "lifetime_ps": 43, "percent_of_heat": 4.2}, {"branch": 3, "at": "q = (0, 1/5, 0)", "equivalent_wavevectors": 2, "frequency_cm-1": 24, "speed_km_per_s": 3.8, "lifetime_ps": 30, "percent_of_heat": 3.1}, {"branch": 3, "at": "q = (1/5, 1/5, 0)", "equivalent_wavevectors": 4, "frequency_cm-1": 29, "speed_km_per_s": 3.5, "lifetime_ps": 21, "percent_of_heat": 3.0}, {"branch": 3, "at": "q = (1/5, 1/5, 1/7)", "equivalent_wavevectors": 8, "frequency_cm-1": 35, "speed_km_per_s": 3.2, "lifetime_ps": 13, "percent_of_heat": 2.8}, {"branch": 3, "at": "q = (1/5, 0, 0)", "equivalent_wavevectors": 2, "frequency_cm-1": 16, "speed_km_per_s": 3.2, "lifetime_ps": 45, "percent_of_heat": 2.6}, {"branch": 3, "at": "q = (1/5, 0, 1/7)", "equivalent_wavevectors": 4, "frequency_cm-1": 29, "speed_km_per_s": 3.5, "lifetime_ps": 18, "percent_of_heat": 2.4}, {"branch": 2, "at": "q = (0, 1/5, 0)", "equivalent_wavevectors": 2, "frequency_cm-1": 14, "speed_km_per_s": 2.3, "lifetime_ps": 61, "percent_of_heat": 2.4}, {"branch": 1, "at": "q = (0, 0, 1/7)", "equivalent_wavevectors": 2, "frequency_cm-1": 13, "speed_km_per_s": 2.3, "lifetime_ps": 60, "percent_of_heat": 2.2}], "heat_capacity_weighted_anharmonic_linewidth_percent_of_frequency": 2.6, "cubic_forces_at_classical_thermal_displacements_percent_of_harmonic": 19, "four_phonon_percent_of_heat_carrying_phonons_scattering": 5, "tunnelling_percent_of_conductivity": 13}, "ground_state": {"method": "r²SCAN+rVV10", "program": "dft", "energy_above_hull_meV_per_atom": 83, "magnetic_order": "none"}, "notes_on_the_results": {"notes": ["The conductivity would be 5% higher without four-phonon scattering, and unchanged in the relaxation-time approximation.", "Our own correction for the longest sound waves, which phono3py's mesh samples poorly, gives 15% of the conductivity.", "The grains' walls are taken to scatter every phonon. The conductivity in grains includes 0.15 W/(m K) of tunnelling, which was calculated again with the walls' scattering added to the modes' widths. The values by axis within one grain include tunnelling.", "Tunnelling isn't calculated again for the mean values without four-phonon scattering and with one isotope of each element, but is held at 0.15 W/(m K).", "By the fitted force constants, the lowest optical mode at Γ is 41 cm⁻¹, with 52% of its kinetic energy on Te, 38% on Bi and 10% on Ca; and the lowest mode of the waves that double the cell, at q = (1/2, 1/2, 0), is 35 cm⁻¹, with 48% of its kinetic energy on Bi, 33% on Te and 19% on Ca (14% on Ca2). Under 40 cm⁻¹ the fit can be off by tens of cm⁻¹, and can hide a weak instability. A mode can be low because its atoms are heavy, so these shares needn't show which atom is held most loosely.", "A separate calculation of its harmonic spectrum, by frozen waves, found no imaginary mode at its own wavevectors."]}, "run_times": {"this_property": ["Drawing of randomly displaced supercells: 2 s on 4 vCPUs (Intel Xeon).", "r²SCAN+rVV10 single point, 74 runs: from 54 s (60 atoms, 9 k-points) to 9.3 min (100 atoms, 18 k-points) on 16 vCPUs, summing to 3.1 h.", "r²SCAN DFPT permittivity and Born charges with their ground state (20 atoms, 72 k-points, further k-points of its own for the field's response): 3.0 min on 16 vCPUs (Intel Xeon).", "phono3py and FourPhonon, phonon Boltzmann transport with three-phonon scattering and randomly sampled four-phonon processes, after a fit of force constants to given forces (20 atoms, 350 three-phonon q-points): 4.3 min on 16 vCPUs (AMD EPYC).", "Together these used 52 vCPU-hours."]}}